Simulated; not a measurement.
{"formula": "UVSe3", "space_group": "Pnma", "property": "magnetic ground state among collinear orders", "method": {"name": "r²SCAN", "program": "dft", "known_error": "On compounds of Ce, Yb and the actinides in our tests, it told rightly whether a magnet has a net moment or is an antiferromagnet in 29 of 41, and gave moments to 30 of 43 that have no magnetic order."}, "notes": ["The moments are spins alone, and a site's is that within a sphere whose radius is about 0.4 of its atom's shortest bond.", "A label such as Se1 counts that element's sites, in the structure's order.", "The values with spin–orbit coupling rest on a further run, with no atom moved and the spins started along c. All the others leave it out. A small change in an actinide's spin doesn't show that the coupling matters little.", "A partly filled 5f shell has several states in r²SCAN, and a calculation can end in one that is up to 0.1 eV per atom above the lowest, with another gap and another ranking of the magnetic orders.", "The moments on uranium are the spins alone, without the orbital moment, which opposes the spin and is usually as large or larger. The real moments on uranium, and their order, may be quite different, or they may vanish.", "The fillings of the 5f orbitals in these states weren't compared, so some of the difference between them may not be a coupling of the spins.", "r²SCAN puts the filled 5f levels of uranium too high and the empty ones too low, so the real gap may be much wider than r²SCAN's."], "caution": "Some of these results are doubtful; see the notes after them.", "values": {"magnetic_order": "ferromagnetic", "kind_of_order_is_decided_in_this_method": true, "net_moment_μB_per_formula_unit": 5.0, "magnetisation_T": 0.52, "site_moments_μB": {"U": 2.25, "V": 2.26, "Se1": -0.07, "Se2": -0.06}, "with_spin_orbit": {"sizes_of_spin_moments_μB": {"U": 2.1, "V": 2.27}, "net_spin_moment_μB_per_formula_unit": 4.89}, "without_it_on_the_same_k_points": {"sizes_of_spin_moments_μB": {"U": 2.25, "V": 2.26}, "net_spin_moment_μB_per_formula_unit": 5.0}, "list_of_orders": [{"order": "parallel spins", "energy_meV_per_magnetic_atom": 0}, {"order": "spins opposed in none of the U–V pairs at 3.68 Å, all at 3.85 Å, none of the V–V pairs at 4.76 Å, all at 4.89 Å and none of the U–V pairs at 5.13 Å", "energy_meV_per_magnetic_atom": 26}, {"order": "spins opposed in 1/4 of the U–V pairs at 3.68 Å, 1/4 at 3.85 Å, half of the V–V pairs at 4.76 Å, half at 4.89 Å and 1/4 of the U–V pairs at 5.13 Å", "energy_meV_per_magnetic_atom": 33}, {"order": "U opposed to V (spins opposed in all of the U–V pairs at 3.68 Å, all at 3.85 Å, none of the V–V pairs at 4.76 Å, none at 4.89 Å and all of the U–V pairs at 5.13 Å)", "energy_meV_per_magnetic_atom": 142}]}, "structure": {"cell": {"a": 7.319, "b": 9.52, "c": 6.495}, "sites": [["U", "4c", 0.1188, 0.25, 0.4462], ["V", "4a", 0, 0, 0], ["Se", "4c", 0.4622, 0.25, 0.6447], ["Se", "8d", 0.1805, 0.5622, 0.6642]], "relaxed_in": "r²SCAN", "starting_structure": "a calculated one from the Materials Project"}, "ground_state": {"method": "r²SCAN", "program": "dft", "energy_above_hull_meV_per_atom": 0}, "notes_on_the_results": {"notes": ["By their coarse meshes of k-points, the list's energies can be several meV off.", "The pairs that Se bridges at over 140° are U–Se–U at 5.38 Å (140°) and 6.07 Å (151°).", "This is the lowest state found from 12 collinear starts. The list's distances and energies, per U or V atom, are from rougher runs with fewer k-points, on the structure relaxed from parallel spins. With the two compared states relaxed and with the full k-points, the best other state lies 25 meV per U or V atom higher. The list leaves out further states, from +46 up.", "The ground state's band edges weren't searched for again with spin–orbit coupling, so its gap with that may be too wide."]}}